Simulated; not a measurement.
{"material": "amorphous SiO₂/largely crystalline HfO₂ with an oxide layer of Gd, at 10.9×10¹⁴ cations/cm²", "family": "thinner and thicker dipole layers between amorphous silica and largely crystalline hafnia", "design": {"dopant": "Gd", "codopant": null, "share": 50, "cations": 12}, "added_cations_1e14_per_cm2": {"Gd": 10.88}, "method": "Learned potentials made this structure. NEP89 quenched the two films, and PET-MAD relaxed them, and then, with every mass set to 25 u, melted the middle of the stack at 5000 K, held it at 3200 K for 4.5 ps, cooled it to 1400 K in 9 ps and then to 100 K, and relaxed it. r²SCAN in VASP at 420 eV (PAW, Γ point, dipole correction) then relaxed it for up to 12 steps, towards 0.12 eV/Å. Atoms tagged 0 stayed where the potentials put them, and those tagged 2 moved as one body. A threshold shift is the vacuum step of a blank, which is the same stack with a layer of HfO₂, less this stack's. The learned potential is poor for open 4f shells, so it melted Y in place of Gd, and only the DFT relaxation tells the two apart. There Gd is trivalent, with its 4f electrons held in the core, so their levels are left out of the gap. Our DFT code has no PAW file of Eu, Gd or Yb with 4f in the core, so VASP calculated these cells. The undoped ones are our DFT code's. The blank's layer has as many cations as this one. What HSE06 adds to the blank is taken from a blank with eight. No cell was tested for whether bonds still join the silica to the hafnia.", "check_against_measurements": "At this dose the method failed its check. With La, Al and Y, mean shifts from the blank were 0.37 V off, where predicting no shift gives 0.29, though the three came out in the measured order. From the stack with no layer, which wasn't the check's zero, they were 0.20 V off. The measured values were interpolated or scaled from other doses, and the other elements and quantities are unchecked at this one. Measured with Gd alone, in other stacks: about −0.35 V from a cap of unknown dose, though +0.11 V without the gate's silicon overlayer (Caraveo-Frescas et al., Applied Physics Letters, 2012).", "limits": "There is no silicon channel, gate metal or fixed charge, and the layer was put at the interface by hand. The potentials have no explicit long-range electrostatics. PET-MAD's energies favour large dipoles more than r²SCAN's do, so it probably exaggerates differences between layers. The slab's free faces can set its gap. The melt's height is fixed by an assumed volume for each oxide, which the added thickness mostly repeats.", "note": "This is one small glass. Its step scatters from glass to glass by 0.6 to 1.2 V, depending on the layer, so only the mean of many is a prediction. A state's shares are of its weight inside VASP's PAW spheres, and another division would give other shares.", "zero_of_the_shifts": "The blank only adds HfO₂ to HfO₂, which should shift nothing, yet its vacuum step lies 0.41 ± 0.05 V from that of the stack with no layer, for an unknown cause. So the zero of these shifts is unsure by about that much, and those from the blank were mostly more negative than the measured ones.", "threshold_shift_of_all_cells_V": {"mean": -0.701, "standard_error": 0.078, "cells": 128, "mean_from_the_stack_with_no_layer": -0.291}, "r2SCAN": {"vacuum_step_hafnia_less_silica_eV": -0.197, "slab_gap_eV": 3.931, "highest_filled_state_shares": {"O": 0.94, "Si": 0.0, "Hf": 0.05, "Gd": 0.01}, "lowest_empty_state_shares": {"O": 0.2, "Si": 0.06, "Hf": 0.02, "Gd": 0.72}, "threshold_shift_V": -1.748, "largest_force_left_eV_per_angstrom": 0.261, "dopants": {"Gd": {"effective_coordination_number": 5.19, "oxygen_bond_angstrom": 2.287, "share_of_its_oxygens_on_Si": 0.47, "share_of_its_oxygens_on_Hf": 0.53}}, "Si_O_Si_bridges": 40, "oxygens_on_one_Si": 16, "O_O_bonds": 0}, "structure_from_the_learned_potentials": {"cell_angstrom": [10.5, 10.5, 30.0], "elements": "O O O O O Si Si O O O O O O O Si O O Si O O O Si Si Si Si O O Si O O O Si O Si O O O O O O O Si O O O Si O Si O O Si Si O O Si O Si O O Si Si O O O Si O Si O O Si O Si Hf Hf Hf Hf Hf O O O O Hf O O Hf O Hf Hf Hf O O O O Hf O Hf O O O O O O O O O O O O O O O Hf Hf O Hf O Hf O O O Hf O Hf O O O O Hf O Hf O Hf Hf Hf O O O O O O O O O Hf Gd Gd O Gd Gd O Gd O Gd O O O O O Gd O O O O O Gd Gd O O Gd O O O Gd Gd", "tags": "111011110011111000011110100010110000011011011000010000010010110001100001212121212122212122111222111222212211211212212212111122111111212212212211111111111111111111111111111111", "positions_angstrom": [[2.879, 8.444, 15.462], [2.141, 7.649, 10.255], [2.296, 4.742, 9.779], [6.349, 4.383, 5.533], [6.731, 9.048, 8.976], [1.957, 9.704, 15.669], [3.688, 0.712, 10.755], [3.263, 1.18, 12.224], [3.03, 7.819, 5.886], [0.044, 4.913, 8.264], [9.95, 0.139, 9.938], [7.927, 3.747, 11.794], [2.366, 0.056, 17.018], [5.84, 5.246, 11.241], [5.263, 8.284, 17.908], [4.617, 9.996, 6.054], [5.6, 1.878, 5.54], [1.66, 4.864, 8.32], [2.139, 3.711, 7.288], [5.32, 6.972, 16.924], [8.178, 6.785, 11.449], [6.373, 3.628, 11.39], [2.447, 8.863, 9.236], [7.954, 4.515, 5.798], [6.77, 6.536, 10.782], [3.749, 8.804, 8.235], [10.024, 2.492, 7.219], [2.183, 3.877, 5.667], [6.23, 2.958, 9.901], [4.959, 3.397, 7.613], [2.215, 2.727, 14.212], [9.468, 3.466, 11.27], [3.728, 3.622, 5.237], [8.817, 10.15, 5.934], [9.662, 0.844, 5.202], [1.021, 2.878, 5.072], [1.15, 9.013, 8.232], [5.109, 10.38, 10.815], [6.632, 6.46, 9.145], [2.187, 6.271, 7.725], [10.04, 2.263, 12.158], [3.095, 1.429, 13.841], [5.723, 0.973, 8.012], [9.553, 8.357, 9.766], [2.583, 10.208, 10.132], [6.803, 7.678, 8.085], [1.872, 5.429, 5.258], [10.202, 9.527, 8.716], [5.679, 7.827, 6.916], [2.025, 0.206, 14.31], [5.149, 3.364, 5.985], [10.038, 2.383, 5.592], [9.385, 9.998, 7.435], [8.171, 4.303, 7.413], [5.798, 0.552, 6.43], [3.904, 1.914, 9.686], [9.48, 3.697, 8.161], [8.848, 3.365, 5.052], [9.806, 9.102, 12.347], [4.233, 8.568, 6.721], [6.222, 9.299, 10.494], [9.265, 3.152, 9.66], [7.244, 10.468, 6.051], [8.555, 5.945, 5.281], [9.135, 7.288, 6.0], [5.552, 9.676, 17.217], [5.211, 2.322, 8.806], [8.223, 7.359, 7.359], [0.26, 7.228, 6.178], [1.817, 6.752, 6.214], [8.934, 8.699, 5.199], [9.207, 9.569, 10.937], [0.934, 1.26, 24.512], [5.086, 4.826, 20.807], [3.528, 3.01, 23.427], [10.439, 8.268, 20.767], [8.776, 6.51, 23.404], [6.361, 6.472, 20.975], [2.412, 4.758, 23.132], [9.054, 6.503, 21.27], [7.657, 4.76, 23.119], [2.547, 3.04, 19.492], [4.899, 3.014, 24.901], [7.341, 10.004, 24.937], [6.193, 1.258, 24.523], [6.194, 9.952, 20.933], [3.529, 6.511, 23.424], [7.022, 6.653, 15.685], [8.774, 10.009, 23.403], [2.085, 3.007, 24.948], [8.998, 4.694, 19.382], [6.416, 4.865, 15.235], [8.9, 9.842, 17.434], [6.194, 4.759, 24.521], [10.143, 3.009, 24.879], [0.938, 4.757, 24.514], [5.889, 2.596, 16.602], [0.344, 9.526, 15.822], [3.853, 6.548, 21.299], [4.938, 1.266, 22.942], [4.939, 8.26, 22.94], [7.342, 6.51, 24.935], [2.084, 6.51, 24.941], [1.084, 10.043, 21.092], [7.658, 8.259, 23.116], [10.186, 1.263, 22.922], [9.014, 2.958, 21.305], [1.075, 3.016, 21.029], [10.186, 8.264, 22.924], [6.469, 4.675, 19.073], [3.937, 8.31, 18.942], [6.195, 8.257, 24.519], [7.84, 6.39, 19.526], [7.342, 3.011, 24.937], [0.937, 8.261, 24.512], [3.706, 9.86, 21.237], [3.527, 10.013, 23.424], [4.898, 10.013, 24.896], [9.135, 8.007, 19.227], [2.083, 10.01, 24.945], [2.465, 10.045, 19.607], [8.084, 6.619, 17.405], [7.724, 3.038, 19.707], [3.079, 2.91, 17.409], [10.144, 6.511, 24.878], [4.898, 6.511, 24.9], [3.776, 3.029, 21.2], [5.236, 1.251, 20.817], [3.82, 4.782, 19.196], [5.12, 8.174, 20.876], [1.026, 6.516, 20.635], [10.496, 4.76, 20.741], [8.775, 3.01, 23.404], [10.411, 1.291, 20.842], [2.41, 1.262, 23.129], [10.186, 4.758, 22.926], [1.199, 4.452, 18.934], [2.413, 8.263, 23.131], [4.936, 4.764, 22.941], [1.179, 8.614, 19.005], [10.142, 10.015, 24.878], [7.657, 1.259, 23.126], [9.065, 10.036, 21.172], [9.681, 7.96, 17.02], [7.813, 9.177, 13.782], [10.491, 0.788, 17.415], [5.738, 7.836, 11.098], [3.531, 6.039, 10.928], [3.907, 6.85, 14.622], [4.477, 1.274, 14.676], [7.769, 10.062, 19.291], [8.704, 7.75, 15.161], [2.095, 6.518, 18.673], [10.305, 4.834, 11.463], [6.534, 1.439, 19.213], [6.102, 7.82, 14.319], [6.3, 3.073, 21.134], [5.57, 2.974, 12.578], [10.448, 6.843, 11.341], [6.414, 8.063, 19.071], [3.862, 1.148, 19.3], [1.303, 1.242, 19.213], [9.173, 1.516, 19.183], [2.873, 6.334, 12.814], [1.701, 3.846, 16.044], [4.972, 4.461, 17.214], [8.079, 0.783, 14.219], [10.479, 2.312, 15.896], [4.467, 1.07, 17.061], [7.6, 9.766, 11.29], [0.645, 6.648, 17.08], [3.302, 5.304, 16.017], [6.449, 2.494, 14.527], [10.336, 1.285, 13.997]]}, "structure_after_r2SCAN": {"cell_angstrom": [10.5, 10.5, 30.0], "elements": "O O O O O Si Si O O O O O O O Si O O Si O O O Si Si Si Si O O Si O O O Si O Si O O O O O O O Si O O O Si O Si O O Si Si O O Si O Si O O Si Si O O O Si O Si O O Si O Si Hf Hf Hf Hf Hf O O O O Hf O O Hf O Hf Hf Hf O O O O Hf O Hf O O O O O O O O O O O O O O O Hf Hf O Hf O Hf O O O Hf O Hf O O O O Hf O Hf O Hf Hf Hf O O O O O O O O O Hf Gd Gd O Gd Gd O Gd O Gd O O O O O Gd O O O O O Gd Gd O O Gd O O O Gd Gd", "tags": "111011110011111000011110100010110000011011011000010000010010110001100001212121212122212122111222111222212211211212212212111122111111212212212211111111111111111111111111111111", "positions_angstrom": [[3.062, 7.928, 15.026], [2.2, 7.677, 10.237], [2.308, 4.712, 9.761], [6.349, 4.383, 5.533], [6.712, 9.068, 8.932], [2.019, 9.071, 15.328], [3.695, 0.72, 10.679], [3.147, 1.048, 12.12], [3.03, 7.819, 5.886], [0.044, 4.913, 8.264], [9.936, 0.109, 9.946], [7.883, 3.718, 11.804], [2.392, -0.695, 16.739], [5.86, 5.267, 11.274], [5.21, 7.552, 17.409], [4.617, 9.996, 6.054], [5.6, 1.878, 5.54], [1.66, 4.864, 8.32], [2.139, 3.711, 7.288], [5.302, 6.277, 16.404], [8.114, 6.968, 11.631], [6.349, 3.623, 11.328], [2.446, 8.887, 9.204], [7.954, 4.515, 5.798], [6.78, 6.599, 10.861], [3.749, 8.804, 8.235], [10.024, 2.492, 7.219], [2.183, 3.877, 5.667], [6.284, 3.035, 9.803], [4.959, 3.397, 7.613], [2.034, 2.299, 14.098], [9.426, 3.511, 11.241], [3.728, 3.622, 5.237], [8.817, 10.15, 5.934], [9.662, 0.844, 5.202], [1.021, 2.878, 5.072], [1.15, 9.013, 8.232], [5.133, 10.425, 10.753], [6.681, 6.495, 9.205], [2.187, 6.271, 7.725], [10.021, 2.296, 12.075], [2.992, 1.075, 13.737], [5.723, 0.973, 8.012], [9.6, 8.302, 9.737], [2.585, 10.259, 10.016], [6.803, 7.678, 8.085], [1.872, 5.429, 5.258], [10.202, 9.527, 8.716], [5.679, 7.827, 6.916], [2.018, -0.264, 14.111], [5.149, 3.364, 5.985], [10.038, 2.383, 5.592], [9.385, 9.998, 7.435], [8.171, 4.303, 7.413], [5.798, 0.552, 6.43], [3.925, 1.964, 9.669], [9.48, 3.697, 8.161], [8.848, 3.365, 5.052], [9.915, 9.095, 12.304], [4.233, 8.568, 6.721], [6.229, 9.319, 10.461], [9.226, 3.16, 9.644], [7.244, 10.468, 6.051], [8.555, 5.945, 5.281], [9.135, 7.288, 6.0], [5.623, 8.971, 16.834], [5.238, 2.333, 8.794], [8.223, 7.359, 7.359], [0.26, 7.228, 6.178], [1.817, 6.752, 6.214], [8.934, 8.699, 5.199], [9.22, 9.46, 10.898], [0.815, 0.466, 23.948], [5.013, 4.07, 20.312], [3.41, 2.216, 22.863], [10.325, 7.505, 20.23], [8.658, 5.716, 22.839], [6.26, 5.707, 20.499], [2.293, 3.965, 22.567], [8.943, 5.708, 20.719], [7.538, 3.967, 22.555], [2.466, 2.256, 19.017], [4.781, 2.22, 24.336], [7.223, 9.211, 24.373], [6.075, 0.465, 23.959], [6.067, 9.184, 20.373], [3.411, 5.718, 22.86], [7.057, 5.946, 15.196], [8.656, 9.216, 22.838], [1.967, 2.214, 24.384], [8.886, 3.9, 18.831], [6.217, 4.262, 14.756], [8.738, 9.007, 16.732], [6.075, 3.966, 23.956], [10.025, 2.216, 24.314], [0.819, 3.964, 23.95], [6.043, 2.008, 16.295], [0.45, 8.666, 15.447], [3.735, 5.793, 20.738], [4.82, 0.472, 22.377], [4.82, 7.466, 22.376], [7.224, 5.716, 24.37], [1.966, 5.717, 24.376], [0.957, 9.248, 20.494], [7.539, 7.466, 22.552], [10.067, 0.47, 22.358], [8.884, 2.161, 20.729], [0.944, 2.251, 20.494], [10.068, 7.47, 22.36], [6.369, 3.956, 18.608], [3.845, 7.578, 18.372], [6.077, 7.464, 23.954], [7.732, 5.611, 19.031], [7.223, 2.217, 24.372], [0.819, 7.467, 23.947], [3.572, 9.041, 20.674], [3.408, 9.219, 22.859], [4.779, 9.219, 24.331], [9.029, 7.252, 18.699], [1.964, 9.217, 24.38], [2.342, 9.285, 19.015], [8.032, 5.864, 16.929], [7.594, 2.258, 19.131], [3.066, 2.236, 16.99], [10.026, 5.717, 24.314], [4.779, 5.718, 24.336], [3.684, 2.25, 20.701], [5.13, 0.48, 20.31], [3.708, 4.033, 18.772], [5.0, 7.405, 20.352], [0.886, 5.733, 20.073], [10.37, 3.972, 20.197], [8.656, 2.217, 22.84], [10.276, 0.503, 20.298], [2.292, 0.469, 22.564], [10.068, 3.965, 22.362], [1.109, 3.646, 18.372], [2.294, 7.47, 22.566], [4.818, 3.971, 22.377], [1.018, 7.845, 18.378], [10.023, 9.222, 24.313], [7.539, 0.466, 22.561], [8.952, 9.243, 20.619], [9.708, 7.152, 16.594], [7.891, 8.638, 13.654], [10.352, 0.02, 16.907], [5.678, 7.874, 11.062], [3.595, 6.037, 10.756], [3.897, 6.176, 14.343], [4.43, 0.874, 14.44], [7.613, 9.263, 18.678], [8.824, 6.908, 14.697], [2.093, 5.771, 18.188], [10.213, 4.902, 11.41], [6.34, 0.68, 18.634], [6.136, 7.262, 14.028], [6.207, 2.282, 20.574], [5.46, 2.814, 12.337], [10.875, 6.827, 11.665], [6.308, 7.229, 18.592], [3.708, 0.407, 18.871], [1.166, 0.497, 18.71], [9.009, 0.695, 18.639], [2.498, 6.184, 12.521], [1.35, 3.416, 15.968], [4.88, 3.804, 16.799], [8.103, 0.354, 13.933], [10.32, 1.716, 15.618], [4.589, 0.446, 16.757], [7.627, 9.707, 11.238], [0.53, 5.669, 16.568], [3.114, 4.83, 15.843], [6.464, 1.981, 14.174], [10.325, 0.892, 13.597]]}, "run_times": ["melt and quench of 2 cells with the learned potential PET-MAD, 64 runs (174 atoms): 2,160 to 6,438 s each on 4 vCPUs (AMD EPYC, Intel Xeon).", "r²SCAN relaxation in VASP, 128 runs (174 atoms): 1,332 to 7,507 s each on 16 vCPUs (AMD EPYC, Intel Xeon).", "HSE06 single point in VASP, 4 runs (174 atoms): 1,498 to 1,744 s each on 16 vCPUs (AMD EPYC)."]}